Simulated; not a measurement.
{"formula": "GaAl2Te3", "space_group": "C2/m", "property": "refractive index and optical absorption", "method": {"name": "r²SCAN+rVV10 by independent particles, moved to HSE06's gap, without excitons, local fields, phonons or spin–orbit coupling", "program": "dft", "known_error": "In our tests on 54 crystals with direct gaps over 1.2 eV, it missed the refractive index measured below the gap by 3% on average, while Abbe numbers were about a quarter too high, and absorption near the edge was often only half the measured."}, "notes": ["Local fields would lower the index and the absorption most for light polarised perpendicular to its layers. In our tests on four layered semiconductors, that index less the one within the layers was 0.2 to 0.6 too high, so a large birefringence may be half the real one, and a small one many times too small or of the wrong sign. If p, d or f levels of Te form a band edge, spin–orbit coupling mixes them, which can shrink the spread between polarisations.", "The onsets share the error of HSE06's gap. In our tests on 150 semiconductors to which it gave 1 to 4 eV, HSE06 missed the measured gap by 0.3 eV on average, and was up to about 1 eV too narrow in ionic ones.", "Coordinates of k are in the reciprocal axes of the conventional cell.", "The remaining notes are on the crystal's structure and ground state.", "The gap in r²SCAN+rVV10 is typically 20 to 30% too narrow, by our tests."], "caution": "Some of these results are doubtful; see the notes after them.", "values": {"refractive_index_at_long_wavelengths": 2.8, "electronic_permittivity": 7.83, "refractive_index_at_589_nm": 3.15, "refractive_index_at_589_nm_by_polarisation": {"at 8° from c": 3.11, "along b": 3.14, "nearly perpendicular to the bc plane": 3.2}, "birefringence_at_long_wavelengths": 0.107, "birefringence_at_589_nm": 0.098, "abbe_number": null, "onset_of_direct_absorption_at_1_per_μm_eV": 2.36, "onset_above_band_gap_eV": 0.37, "onset_of_direct_absorption_at_10_per_μm_eV": 3.08, "direct_absorption_at_589_nm_per_μm": 0.36, "efficiency_of_an_ideal_solar_cell_0.5_μm_thick_by_direct_absorption_percent": 15.1}, "structure": {"cell": {"a": 17.849, "b": 4.083, "c": 10.626, "beta": 105.17}, "sites": [["Ga", "4i", 0.2403, 0, 0.3103], ["Al", "4i", 0.1356, 0, 0.4232], ["Al", "4i", 0.4342, 0, 0.9159], ["Te", "4i", 0.1576, 0, 0.0587], ["Te", "4i", 0.1606, 0, 0.6785], ["Te", "4i", 0.4577, 0, 0.6734]], "relaxed_in": "r²SCAN+rVV10", "starting_structure": "a calculated one from the Open Quantum Materials Database"}, "ground_state": {"method": "r²SCAN+rVV10", "program": "dft", "energy_above_hull_meV_per_atom": 0, "magnetic_order": "none"}, "notes_on_the_results": {"notes": ["Every transition is moved up by 0.36 eV, which makes the least direct gap 2.08 eV, as in HSE06. The band gap in HSE06 is 1.99 eV, and without phonons nothing is absorbed between the two.", "The transition across r²SCAN+rVV10's least direct gap, at a point near k = (1.01, 0, −0.4), is allowed: its Kane energy 2|p|²/m is 1.06 eV, as a mean over polarisations.", "Some polarisation reaches 1 per μm at 2.10 eV, and at 2.57 eV all of them do, a spread of 0.47 eV. The first polarisation lies at 9° from a and the last along b, 90° apart.", "Up to 9 eV, the mean ε₂, smoothed, has a peak of 18 at 4.6 eV.", "Light of 589 nm lies above the direct gap, so the index there is the real part of a complex one, which we haven't tested and which can change fast with the wavelength. The mean index rises by 0.3657 from 656 to 486 nm, for an Abbe number of 5.9, which doesn't count, since the crystal absorbs at or near those wavelengths.", "Sunlight (AM1.5G) offers 14.7 mA/cm² above the band gap of 1.99 eV, of which a film 500 nm thick on a mirror, with no reflection at its front, absorbs 9.8 by direct transitions. With only the radiative loss of a perfect absorber with that gap, a film's efficiency would be 15.1%.", "Spin–orbit coupling, which is left out, narrows the least direct gap by 0.06 eV, and may move the onsets by as much."]}, "run_times": {"this_property": ["HSE06 single point with band energies (12 atoms, 36 k-points, bands at 7 k-points): 38 s on 16 vCPUs (AMD EPYC).", "r²SCAN+rVV10 single point with independent-particle optics, 2 runs (12 atoms, 60 k-points): 39 s (1 k-point for the optics, 24 empty bands) and 12 min (66 empty bands) on 4 vCPUs (AMD EPYC).", "Together these used 59 vCPU-minutes."]}}